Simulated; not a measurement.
{"formula": "C15H10AgN5O4", "space_group": "P2_1", "property": "band gap", "method": {"name": "HSE06, without phonons or spin–orbit coupling, but for the values that name the coupling", "program": "dft", "known_error": "In our tests on 80 compounds of Cu or Ag, HSE06 missed the measured gap by 0.35 eV on average, and was usually too narrow."}, "notes": ["Coordinates of k are in the reciprocal axes of the conventional cell."], "structure": {"cell": {"a": 3.624, "b": 11.996, "c": 16.718, "beta": 90.44}, "sites": [["Ag", "2a", 0.0961, 0.0052, 0.2356], ["C", "2a", 0.0532, 0.8131, 0.4241], ["C", "2a", 0.1113, 0.8579, 0.4994], ["C", "2a", 0.1315, 0.5025, 0.082], ["C", "2a", 0.1542, 0.7027, 0.4068], ["C", "2a", 0.1791, 0.5632, 0.2975], ["C", "2a", 0.1844, 0.4764, 0.1633], ["C", "2a", 0.2239, 0.4276, 0.0225], ["C", "2a", 0.2695, 0.7952, 0.5603], ["C", "2a", 0.3214, 0.6387, 0.4667], ["C", "2a", 0.3347, 0.3733, 0.1839], ["C", "2a", 0.3767, 0.3249, 0.0416], ["C", "2a", 0.3734, 0.6857, 0.5426], ["C", "2a", 0.4098, 0.696, 0.856], ["C", "2a", 0.4311, 0.2995, 0.1224], ["C", "2a", 0.4634, 0.1199, 0.3964], ["O", "2a", 0.3086, 0.8736, 0.1408], ["O", "2a", 0.345, 0.3336, 0.7562], ["O", "2a", 0.3431, 0.4898, 0.3343], ["O", "2a", 0.3743, 0.2209, 0.8582], ["N", "2a", 0.0778, 0.6641, 0.3303], ["N", "2a", 0.0785, 0.5567, 0.2183], ["N", "2a", 0.2843, 0.6109, 0.8374], ["N", "2a", 0.3332, 0.0667, 0.3459], ["N", "2a", 0.4701, 0.3089, 0.8251], ["H", "2a", 0.016, 0.5831, 0.0665], ["H", "2a", 0.0291, 0.943, 0.5115], ["H", "2a", 0.0576, 0.2199, 0.7056], ["H", "2a", 0.0577, 0.1232, 0.806], ["H", "2a", 0.0758, 0.3632, 0.6223], ["H", "2a", 0.1793, 0.4496, 0.9604], ["H", "2a", 0.3161, 0.8307, 0.619], ["H", "2a", 0.3787, 0.3516, 0.2458], ["H", "2a", 0.4114, 0.5549, 0.454], ["H", "2a", 0.4558, 0.2669, -0.0048]], "relaxed_in": "r²SCAN+rVV10", "starting_structure": "a measured one from the Crystallography Open Database"}, "values": {"band_gap_eV": 3.34, "gap_type": "indirect", "valence_top_at": "zone-boundary point k = (0, 0.5, 0)", "conduction_bottom_at": "zone-boundary point k = (0.5, 0.5, 0)", "least_direct_gap_eV": 3.47, "least_direct_gap_at": "Γ", "band_gap_with_spin_orbit_eV": 3.34}, "ground_state": {"method": "r²SCAN+rVV10", "program": "dft", "energy_above_hull_meV_per_atom": 354, "band_gap_eV": 2.6, "magnetic_order": "none"}, "notes_on_the_results": {"notes": ["Spin–orbit coupling doesn't change the gap in r²SCAN on this structure, and so is taken not to change HSE06's."]}, "run_times": {"this_property": ["HSE06 single point with band energies (70 atoms, 12 k-points, bands at 6 k-points): 68 s on 32 vCPUs (AMD EPYC).", "r²SCAN single point, 2 runs (70 atoms): 15 s (16 k-points) and 43 s (60 k-points) on 16 vCPUs (AMD EPYC).", "r²SCAN single point with band energies, 2 runs (70 atoms, 16 k-points): 32 s (bands at 41 k-points) and 34 s (bands at 25 k-points) on 16 vCPUs (AMD EPYC).", "r²SCAN+SOC single point with band energies (70 atoms, 16 k-points, with a search for the band edges over many further k-points): 4.6 min on 16 vCPUs (AMD EPYC).", "Together these used 2.4 vCPU-hours.", "Of these, the runs added for a study of the band edges with spin–orbit coupling (methods run: r²SCAN, r²SCAN+SOC) used 1.8 vCPU-hours.", "A calculation may also rest on runs that weren't added for it."]}}